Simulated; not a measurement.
{"material": "amorphous Ge₃₂Sb₁₃Ga₆Se₄₉", "family": "chalcogenide glasses", "design": {"Ge": 32, "As": 0, "Sb": 13, "Si": 0, "Ga": 6, "chalcogens": {"Se": 100}}, "nominal_atomic_percent": {"Ge": 32, "Sb": 13, "Ga": 6, "Se": 49.0}, "method": "A learned potential (a NEP fitted to r²SCAN-D3) cooled 16 melts of about 400 atoms from 1400 K at 0.5 K/ps in LAMMPS. The melts were cooled under 0.1 GPa, which was then released. The densities and neighbours are the potential's, at 300 K, over the 16 that stayed amorphous. The mean coordination counts an atom's neighbours, which lie within 1.18 times the sum of the covalent radii. The neighbours are counted in the same way. The rest are means over small cells, which the potential quenched faster. r²SCAN-D3 in the DFT code relaxed the atoms without spin, in a cell whose volume the potential had set, and HSE06 was run on the result. A gap lies between a cell's highest filled and lowest empty levels at Γ. The gap without tail states leaves about four orbitals per hundred atoms out of each band. The formation energy is from the elements' crystals, with no correction. The quench is many orders of magnitude faster than any real melt's, and the glass has no hydrogen or pores, so a deposited film may be denser or lighter. This composition may crystallise or unmix when it is really melted. In tests r²SCAN-D3 lowered the potential's resting cells by 20 to 75 meV/atom, so the potential's structures are approximate.", "check_against_measurements": {"summary": "This method's density was compared with 44 bulk chalcogenide glasses. It was 5% low on average and 12% low at worst, and a change between any two was off by 4.4% (root mean square). Between like glasses of one series it did no better than keeping the volume of an atom constant. The error follows the composition, for a reason that is unchecked. Ge–As–Se glasses with at most 25% Ge and at least 60% Se were 6 to 10% too light and GeS₂ 12%, while selenides with 33 to 40% Ge were within 2%, glasses with Ga within about 3%, and tellurides 0 to 5% too light. The number density is the same quantity over the known mean mass, so it has the same errors. No deposited film was compared, and nor was any gap, formation energy or coordination number.", "properties": {"density": {"bar": "met", "least_change_taken_as_resolved": "13%"}, "number density": {"bar": "met", "least_change_taken_as_resolved": "13%"}}}, "density_g_per_cm3": {"mean": 4.871, "standard_error": 0.011}, "atoms_per_nm3": {"mean": 35.793, "standard_error": 0.079}, "mean_coordination": {"mean": 3.051, "standard_error": 0.006}, "formation_energy_ev_per_atom": {"mean": -0.173, "standard_error": 0.005}, "r2scan_gap_ev": {"mean": 0.691, "standard_error": 0.087}, "r2scan_gap_without_tail_states_ev": {"mean": 1.417, "standard_error": 0.045}, "hse06_gap_ev": {"mean": 0.96, "standard_error": 0.109}, "hse06_gap_without_tail_states_ev": {"mean": 1.775, "standard_error": 0.05}, "each_glass_density_g_per_cm3": [4.904, 4.896, 4.82, 4.872, 4.856, 4.796, 4.923, 4.906, 4.861, 4.92, 4.864, 4.915, 4.835, 4.92, 4.808, 4.834], "neighbours": {"Ga": {"Ge": {"number": 0.109, "distance_angstrom": 2.503}, "Sb": {"number": 0.044, "distance_angstrom": 2.718}, "Se": {"number": 3.846, "distance_angstrom": 2.447}}, "Ge": {"Ga": {"number": 0.021, "distance_angstrom": 2.503}, "Ge": {"number": 0.856, "distance_angstrom": 2.546}, "Sb": {"number": 0.38, "distance_angstrom": 2.75}, "Se": {"number": 2.423, "distance_angstrom": 2.487}}, "Sb": {"Ga": {"number": 0.02, "distance_angstrom": 2.718}, "Ge": {"number": 0.936, "distance_angstrom": 2.75}, "Sb": {"number": 0.875, "distance_angstrom": 2.954}, "Se": {"number": 1.496, "distance_angstrom": 2.719}}, "Se": {"Ga": {"number": 0.471, "distance_angstrom": 2.447}, "Ge": {"number": 1.582, "distance_angstrom": 2.487}, "Sb": {"number": 0.397, "distance_angstrom": 2.719}}}, "small_cells": {"asked": 6, "relaxed": 6, "with_hse06": 6, "whose_relaxation_ended_early": 0, "with_crystalline_order": 0}, "run_times": ["a learned potential's quench at 0.5 K/ps in LAMMPS, 4 melts to a run, 4 runs (400 atoms): 6,278 to 7,028 s each on 4 vCPUs (AMD EPYC).", "a learned potential's quench of 6 small cells in LAMMPS (82 atoms): 328 s on 4 vCPUs (AMD EPYC).", "r²SCAN-D3 relaxation, 6 runs (77 to 82 atoms): 137 to 348 s each on 16 vCPUs (AMD EPYC, Intel Xeon).", "r²SCAN-D3 single point, 6 runs (77 to 82 atoms): 13 to 20 s each on 16 vCPUs (AMD EPYC).", "HSE06 single point, 6 runs (77 to 82 atoms): 36 to 52 s each on 16 vCPUs (AMD EPYC)."]}